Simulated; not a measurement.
{"formula": "SmPd2Si", "space_group": "Pnma", "property": "plasma frequency and Fermi velocity", "method": {"name": "r²SCAN", "program": "Our DFT code and BoltzTraP2 26.3.1", "known_error": "In our tests on 28 metals, its plasma frequencies missed the measured ones by 13% in the median and were mostly too high, most of all in the magnets Fe and FeSn, at 1.7 and 2.6 times the measured."}, "notes": ["BoltzTraP2 interpolated the bands from 840 irreducible k-points. The sums over the Fermi surface are at 300 K, without spin–orbit coupling. The plasma frequency is Drude's, unscreened. All electrons are taken to have one mean free path λ, which isn't calculated. Correlations that make electrons heavier are left out.", "The remaining notes are on the crystal's structure and ground state.", "Sm is calculated as trivalent, with its 4f electrons held in the core, so their moment and levels are left out. Its PAW file is pslibrary's, regenerated with an added f projector that was set by agreement with VASP."], "structure": {"cell": {"a": 7.462, "b": 6.908, "c": 5.608}, "sites": [["Sm", "4c", 0.0305, 0.25, 0.1451], ["Pd", "8d", 0.175, 0.0521, 0.5931], ["Si", "4c", 0.3757, 0.25, 0.853]], "relaxed_in": "r²SCAN", "starting_structure": "a calculated one from the Materials Project"}, "values": {"plasma_frequency_eV": 2.33, "rms_fermi_velocity_1e5_m_per_s": 3.13, "resistivity_times_mean_free_path_1e-16_ohm_m2": 30.4, "lowest_plasma_frequency_eV": 1.73, "highest_plasma_frequency_eV": 2.67, "resistivity_times_mean_free_path_along_best_axis_1e-16_ohm_m2": 23.5, "resistivity_times_mean_free_path_along_worst_axis_1e-16_ohm_m2": 55.4}, "ground_state": {"method": "r²SCAN", "program": "our DFT code", "energy_above_hull_meV_per_atom": 0, "magnetic_order_without_4f_moments": "none"}, "notes_on_the_results": {"notes": ["The plasma frequency is 2.67 eV along b, 2.49 along a and 1.73 along c, with a root mean square of 2.33. On their own k-mesh, these sums have 0.38 states per eV and atom at the Fermi level.", "The resistivity times λ is 23.5 × 10⁻¹⁶ Ω m² along b, 26.3 along a and 55.4 along c, with a harmonic mean of 30.4."]}, "run_times": {"this_property": ["Our DFT code, r²SCAN single point with band energies, 8 runs (16 atoms, 160 k-points): from 15 s (bands at 60 k-points) to 36 s (bands at 320 k-points) on 16 vCPUs (AMD EPYC), summing to 3.6 min.", "BoltzTraP2, band interpolation and Boltzmann transport, 4 runs (16 atoms, 7 bands): from 2 s (60 irreducible k-points) to 6 s (840 irreducible k-points) on 4 vCPUs (AMD EPYC), summing to 14 s.", "Together these used 59 vCPU-minutes."]}}